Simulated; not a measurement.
{"step": "H2* + Cl* → HCl* + H*", "face": "β-Mo₂N(001)", "about": "Part of a network of reactions for the thermal atomic layer deposition of Mo2N on itself. The slab was cut from the crystal at rev-vdW-DF2's lattice (a = 4.244, c = 7.987 Å), and is 10.3 Å thick, with its lowest 67% of atoms held and Mo and N outermost. In rev-vdW-DF2 it had the lowest surface energy of 12 endings with the film's own formula, of 8 low-index faces that aren't polar, each in its smallest cell. In rev-vdW-DF2's tests of this slab with Cl, CO and an adatom, a finer k-mesh than the energies' moved an energy of adsorption by up to 0.03 eV (1.3%), a wider cell (where the site was the same) by 0.01 eV (0.4%), and more held layers by 0.01 eV (0.6%), where the percentages are of those energies' mean size. In rev-vdW-DF2 3.5% of the bulk crystal's phonon modes are imaginary, down to 125i cm⁻¹, so it may distort, though this slab didn't. By that functional's static energies this ending would take up more N wherever the film is stable, so a lone fragment here binds to a face that would probably be partly covered. Vibrations are taken on a rigid slab, so by the reduced mass the stretch of a bond to one of its N, other than H's, can be a quarter or more too low. The film is taken to be this form of the crystal, though it may grow in another, or be amorphous.", "method": "Plane-wave PAW DFT in our DFT code. rev-vdW-DF2 made the structures and vibrations, from starts that learned potentials proposed, and r²SCAN+rVV10, optB88-vdW and RPBE are single points on those structures. optB88-vdW is close kin to rev-vdW-DF2, so their agreement shows little, and RPBE has no dispersion, so it binds large fragments too weakly. A star marks what is adsorbed. Each fragment is alone in its cell on a clean face, where a film that grows is crowded and rough. Energies are electronic, with no zero-point energy unless they say so. The slab is Mo72N36, with its lowest 72 atoms held, in a cell of 1.08 nm² by 27.5 Å, with a dipole correction. Its k-mesh is 2×2 shifted for structures and 3×3 shifted for energies, which are extrapolated from a Gaussian smearing of 0.2 eV. Each energy had a search for lower electronic states. rev-vdW-DF2's also tested for a magnet, and the other methods have spin only where it found one. Wavenumbers are with the slab held still, so by the reduced mass the stretch of a bond to one of its atoms is too low, by up to about half where that atom is much the lighter. Reactants and products are each at their lowest found, and apart, from runs that aren't among those timed here. For a metal complex that any cycle doses, a whole silane, H2, O2, O3 and N2O, that is only among the forms in which it lands from the gas. Atoms count as bonded within 1.22 times the sum of their covalent radii plus 0.1 Å, and hollows of different stacking aren't told apart.", "search": "The learned potential PET-MAD began 18 scans and 40 guesses with the bonds half made, and refined the lowest, which it also tried at 24 other places. Another learned potential climbed from 32 copies of the lowest tops. DFT tried 4 of the lowest paths, and a lower one may exist. Moves between sites and conformers are taken to be faster than the step. One calculator jumped between all these structures, which is the likely cause of any warning on its trajectory's energy.", "known_errors": ["Against 15 barriers of small molecules on Ru, Rh, Ir and NiAl, derived from measurements (three are those of functionals that match molecular beams, one of them RPBE), the mean absolute error was 0.41 eV (46% of the mean size) in rev-vdW-DF2, 0.50 (55%) in r²SCAN+rVV10, 0.35 (39%) in optB88-vdW and 0.16 (18%) in RPBE. On average rev-vdW-DF2 put the 7 from the gas 0.56 eV (77%) too low, the 5 splittings on the surface 0.29 eV (31%) too low and the 3 recombinations 0.28 eV (22%) too high. In rev-vdW-DF2, 29 differences between them of over 0.2 eV (0.87 on average) were 58% off, and 86% had the right sign. So rev-vdW-DF2 missed our pass mark (0.2 eV and 25%, with differences under 50% off and 85% right in sign). RPBE met it. Trends between faces are barely tested. No measured case had a halogen, a precursor or a large ligand, or was on Mo or a silicide.", "A random 162 steps were searched again on PET-MAD alone, about three times as hard and from another seed. In rev-vdW-DF2 its top was over 0.1 eV lower (about 14% of a typical barrier) in 24, and that much higher in 11. Only 10 of the lower ones were converged saddles that lead to the products, and those were at most 0.5 eV lower.", "As a test of the program alone, VASP made r²SCAN+rVV10 single points on the same structures for 1099 steps of smaller fragments without spin. Its barriers differed from our DFT code's by a mean 0.004 eV (0.6% of their mean size), and by at most 0.03."], "outcome": "The top is a saddle that was converged on DFT's forces, with a negative curvature along its mode. DFT relaxations from its two sides gave the structures before and after it. Those could stop at 0.05 eV/Å, so either may be a shelf and no true minimum.", "top_above_the_reactants_eV": {"rev-vdW-DF2": 1.65, "r²SCAN+rVV10": 1.84, "optB88-vdW": 1.72, "RPBE": 1.57, "range": "0.27 eV, 16% of their mean size (0.19 eV without RPBE)"}, "reaction_energy_eV": {"rev-vdW-DF2": 1.62, "r²SCAN+rVV10": 1.8, "optB88-vdW": 1.7, "RPBE": 1.54, "range": "0.26 eV, 16% of their mean size (0.18 eV without RPBE)", "signs": "agree"}, "rates": {"about": "By transition-state theory, at kT/h over the highest in free energy of the top and the two sides, with no tunnelling, diffusion or count of equivalent paths. Where two fragments meet, a constant is per site, and is to be multiplied by both coverages. The adsorbate's atoms vibrate harmonically on a rigid slab, with imaginary modes and those under 50 cm⁻¹ raised to that, which understates the entropy of what is loosely bound.", "°C": [200, 300, 400], "forward": {"rev-vdW-DF2_zero_point_change_to_the_top_eV": -0.12, "rev-vdW-DF2_prefactor_over_the_top_at_300_°C_per_s": "6.1e+13", "log10_rate_constant_per_s": {"rev-vdW-DF2": [-2.6, 0.4, 2.4], "r²SCAN+rVV10": [-4.6, -1.3, 1.0], "optB88-vdW": [-3.3, -0.3, 1.9], "RPBE": [-1.8, 1.0, 3.0], "range": [2.8, 2.3, 2.0], "range_without_RPBE": [2.0, 1.7, 1.4]}}, "backward": {"rev-vdW-DF2_zero_point_change_to_the_top_eV": -0.02, "rev-vdW-DF2_prefactor_over_the_top_at_300_°C_per_s": "3.8e+12", "log10_rate_constant_per_s": {"rev-vdW-DF2": [12.5, 12.5, 12.6], "r²SCAN+rVV10": [12.4, 12.4, 12.5], "optB88-vdW": [12.5, 12.6, 12.6], "RPBE": [12.4, 12.4, 12.5], "range": [0.1, 0.2, 0.1], "range_without_RPBE": [0.1, 0.2, 0.1]}}}, "in_rev-vdW-DF2": {"apart": {"H2*": "H to 1 Mo (×2)", "Cl*": "Cl to 2 Mo", "HCl*": "Cl to 1 Mo", "H*": "H to 4 Mo"}, "along_the_path": {"before": {"eV_against_the_top_on_the_structures_mesh": -1.64, "parting_H1–H2_Å": 0.85, "forming_H2–Cl3_Å": 3.79, "bonded": "H to 1 Mo (×2); Cl to 2 Mo"}, "top": {"eV_against_the_top_on_the_structures_mesh": 0.0, "parting_H1–H2_Å": 2.2, "forming_H2–Cl3_Å": 1.32, "bonded": "H to 2 Mo; Cl to 1 Mo"}, "after": {"eV_against_the_top_on_the_structures_mesh": -0.04, "parting_H1–H2_Å": 2.69, "forming_H2–Cl3_Å": 1.31, "bonded": "H to 3 Mo; Cl to 1 Mo"}}, "at_the_top": {"bonds_to_the_slab_Å": {"H1–Mo(s)": [1.97, 1.99], "Cl3–Mo(s)": [2.67]}, "own_bonds_Å": {"H2–Cl3": 1.32}, "bader_charge_e": -0.46, "bader_charges_e": {"H1": -0.42, "H2": 0.28, "Cl3": -0.31}, "work_function_eV": {"clean": 4.15, "with_it": 4.0}, "d_band_centre_of_the_bonded_atoms_when_clean_eV": -0.28, "largest_move_of_a_slab_atom_Å": 0.1, "wavenumbers_cm-1": "238i 54 79 136 153 315 785 995 2433", "structure_Å": "H1 0.00 0.00 0.51; H2 0.98 0.62 2.38; Cl3 1.54 1.82 2.37; Mo(s) -1.42 -1.11 -0.29; Mo(s) 1.45 -1.12 -0.25; Mo(s) 1.55 1.85 -0.30"}}, "run_times": ["a search for a fragment's poses with the learned potential PET-MAD (110 atoms): 193 s on 16 vCPUs (Intel Xeon).", "a search for a step's saddles with the learned potential PET-MAD (111 atoms): 1,971 s on 16 vCPUs (AMD EPYC).", "rev-vdW-DF2 search for a saddle and its ends in our DFT code, with the learned potential PET-MAD choosing the steps, 2 runs (111 atoms): 807 to 1,413 s each on 16 vCPUs (AMD EPYC).", "rev-vdW-DF2 relaxation of a slab in our DFT code (108 atoms): 56 s on 16 vCPUs (AMD EPYC).", "rev-vdW-DF2 single point on a slab in our DFT code, with a search for lower electronic states, 3 runs (108 to 111 atoms): 31 to 1,702 s each on 16 vCPUs (AMD EPYC, Intel Xeon).", "r²SCAN+rVV10 single point on a slab in our DFT code, with a search for lower electronic states, 2 runs (108 to 111 atoms): 227 to 401 s each on 16 vCPUs (AMD EPYC).", "optB88-vdW single point on a slab in our DFT code, with a search for lower electronic states, 2 runs (108 to 111 atoms): 78 to 95 s each on 16 vCPUs (AMD EPYC, Intel Xeon).", "RPBE single point on a slab in our DFT code, with a search for lower electronic states, 2 runs (108 to 111 atoms): 98 to 122 s each on 16 vCPUs (Intel Xeon).", "searches for saddles and their ends with a learned potential, and not DFT (111 atoms): 28 s on one shared H100.", "rev-vdW-DF2 force constants of an adsorbate by finite differences in our DFT code (111 atoms): 351 s on 16 vCPUs (AMD EPYC)."]}